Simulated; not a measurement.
{"material": "amorphous TaYO₄ on 4H-SiC", "family": "amorphous insulators on GaN and silicon carbide", "design": {"channel": "4H-SiC", "host": "Y", "guest": "Ta", "share": 0.5, "nitrogen": 0}, "what": "one periodic stack of amorphous TaYO₄ and 4H-SiC(0001), with two interfaces", "formula": "Ta15Y15C120H24O72Si120", "method": "Quenched from the melt with the learned potential PET-MAD, and partly relaxed in r²SCAN with the channel's inner planes held. The barriers use this stack's line-up, HSE06 edges for the channel, and dielectric-dependent PBE0 edges for the vibrating glass. The channel is two mirrored halves, whose backs are capped with hydrogen and face each other across a gap.", "check_against_measurements": {"summary": "Barriers for holes were compared with 18 photoemission values from three groups, mostly of simple oxides on GaN. A change of insulator within one group's values was 0.63 eV off, against 1.03 eV for predicting no change, but among the metal oxides alone it was hardly better than predicting no change. Barriers for electrons failed the same check (1.6 eV off, no better than no change), and oxynitrides, the interface's own dipole and the other properties are unchecked.", "properties": {"barrier for holes": {"bar": "missed, with an error in a change of 0.63 eV, where 0.5 was allowed and predicting no change gives 1.03", "least_change_taken_as_resolved": "0.65 eV"}}, "failed": {"barrier for electrons": "an error in a change of 1.63 eV, against a bar of 0.50 and 1.60 for predicting no change"}}, "known_limit": "Against 12 measured cases on GaN and SiC, ten of this method's conduction edges were within about 0.8 eV, as often high as low. MgO's was about 3 eV too low, and that of an oxide of Al and Ti 1.5 eV too high. So a change in the barrier for electrons between insulators was no better than predicting none.", "caveats": ["By our own rule, a cell is partly crystallised if its cations' strongest Bragg peak is over half a perfect crystal's. Glassy ones have 0.15 to 0.4 of it, and some lie between.", "The hybrid's gaps of these glasses can miss those of real films by about 2 eV either way. Silica's is 9.9 eV against a measured 8.9 (Afanas'ev and Stesmans, 2000), and MgO's barriers on GaN are 2.3 eV for holes and 0.1 for electrons, against a measured 1.2 and 2.8 (Supardan and colleagues, 2019)."], "quench_ps": 13.8, "partly_crystallised": false, "strongest_bragg_peak_of_the_cations": 0.292, "barriers_ev": {"electrons": -0.115, "holes": 2.904}, "r2scan_gap_at_one_k_point_ev": 1.99, "largest_force_left_ev_angstrom": 0.085, "structure_from_learned_potential": {"lattice_angstrom": [[9.228, 5.328, 0.0], [-9.228, 5.328, 0.0], [0.0, 0.0, 43.916]], "sites_fractional": [["Si", 0.0003, 0.5017, 0.6264], ["Si", 0.1663, 0.8342, 0.6251], ["Si", 0.9988, 0.9974, 0.6252], ["Si", 0.1636, 0.3312, 0.6248], ["Si", 0.3278, 0.6631, 0.6245], ["Si", 0.3326, 0.1713, 0.6252], ["Si", 0.4988, 0.5039, 0.6211], ["Si", 0.662, 0.835, 0.6245], ["Si", 0.4986, 0.0055, 0.6242], ["Si", 0.6639, 0.3373, 0.6237], ["Si", 0.8311, 0.6696, 0.6242], ["Si", 0.8312, 0.1705, 0.6245], ["C", 0.1642, 0.6663, 0.6104], ["C", 0.3325, 0.004, 0.6105], ["C", 0.1649, 0.1657, 0.6104], ["C", 0.3296, 0.4994, 0.6092], ["C", 0.4953, 0.8348, 0.6107], ["C", 0.4985, 0.335, 0.6092], ["C", 0.666, 0.6714, 0.6091], ["C", 0.8317, 0.0021, 0.6112], ["C", 0.6653, 0.1703, 0.6098], ["C", 0.8329, 0.5016, 0.611], ["C", 0.9992, 0.833, 0.6096], ["C", 0.9981, 0.3349, 0.6106], ["Si", 0.1659, 0.6663, 0.5672], ["Si", 0.3329, 0.0008, 0.5672], ["Si", 0.1664, 0.1662, 0.5672], ["Si", 0.3322, 0.4998, 0.5666], ["Si", 0.4988, 0.8334, 0.5671], ["Si", 0.4995, 0.3329, 0.5664], ["Si", 0.667, 0.6681, 0.5664], ["Si", 0.8333, 0.0005, 0.5674], ["Si", 0.6665, 0.1674, 0.5667], ["Si", 0.8337, 0.5003, 0.5673], ["Si", 0.0, 0.8333, 0.567], ["Si", 0.9996, 0.3338, 0.5673], ["C", 0.1667, 0.5, 0.5525], ["C", 0.3333, 0.8333, 0.5525], ["C", 0.1667, 1.0, 0.5525], ["C", 0.3333, 0.3333, 0.5525], ["C", 0.5, 0.6667, 0.5525], ["C", 0.5, 0.1667, 0.5525], ["C", 0.6667, 0.5, 0.5525], ["C", 0.8333, 0.8333, 0.5525], ["C", 0.6667, 1.0, 0.5525], ["C", 0.8333, 0.3333, 0.5525], ["C", 0.0, 0.6667, 0.5525], ["C", 0.0, 0.1667, 0.5525], ["Si", 0.1667, 0.5, 0.5094], ["Si", 0.3333, 0.8333, 0.5094], ["Si", 0.1667, 1.0, 0.5094], ["Si", 0.3333, 0.3333, 0.5094], ["Si", 0.5, 0.6667, 0.5094], ["Si", 0.5, 0.1667, 0.5094], ["Si", 0.6667, 0.5, 0.5094], ["Si", 0.8333, 0.8333, 0.5094], ["Si", 0.6667, 1.0, 0.5094], ["Si", 0.8333, 0.3333, 0.5094], ["Si", 0.0, 0.6667, 0.5094], ["Si", 0.0, 0.1667, 0.5094], ["C", 0.1667, 0.6667, 0.495], ["C", 0.3333, 0.0, 0.495], ["C", 0.1667, 0.1667, 0.495], ["C", 0.3333, 0.5, 0.495], ["C", 0.5, 0.8333, 0.495], ["C", 0.5, 0.3333, 0.495], ["C", 0.6667, 0.6667, 0.495], ["C", 0.8333, 0.0, 0.495], ["C", 0.6667, 0.1667, 0.495], ["C", 0.8333, 0.5, 0.495], ["C", 0.0, 0.8333, 0.495], ["C", 0.0, 0.3333, 0.495], ["Si", 0.1667, 0.6667, 0.452], ["Si", 0.3333, 0.0, 0.452], ["Si", 0.1667, 0.1667, 0.452], ["Si", 0.3333, 0.5, 0.452], ["Si", 0.5, 0.8333, 0.452], ["Si", 0.5, 0.3333, 0.452], ["Si", 0.6667, 0.6667, 0.452], ["Si", 0.8333, 0.0, 0.452], ["Si", 0.6667, 0.1667, 0.452], ["Si", 0.8333, 0.5, 0.452], ["Si", 0.0, 0.8333, 0.452], ["Si", 0.0, 0.3333, 0.452], ["C", 1.0, 0.5, 0.4378], ["C", 0.1667, 0.8333, 0.4378], ["C", 0.0, 0.0, 0.4378], ["C", 0.1667, 0.3333, 0.4378], ["C", 0.3333, 0.6667, 0.4378], ["C", 0.3333, 0.1667, 0.4378], ["C", 0.5, 0.5, 0.4378], ["C", 0.6667, 0.8333, 0.4378], ["C", 0.5, 1.0, 0.4378], ["C", 0.6667, 0.3333, 0.4378], ["C", 0.8333, 0.6667, 0.4378], ["C", 0.8333, 0.1667, 0.4378], ["Si", 1.0, 0.5, 0.3947], ["Si", 0.1667, 0.8333, 0.3947], ["Si", 0.0, 0.0, 0.3947], ["Si", 0.1667, 0.3333, 0.3947], ["Si", 0.3333, 0.6667, 0.3947], ["Si", 0.3333, 0.1667, 0.3947], ["Si", 0.5, 0.5, 0.3947], ["Si", 0.6667, 0.8333, 0.3947], ["Si", 0.5, 1.0, 0.3947], ["Si", 0.6667, 0.3333, 0.3947], ["Si", 0.8333, 0.6667, 0.3947], ["Si", 0.8333, 0.1667, 0.3947], ["C", 0.1667, 0.6667, 0.3803], ["C", 0.3333, 0.0, 0.3803], ["C", 0.1667, 0.1667, 0.3803], ["C", 0.3333, 0.5, 0.3803], ["C", 0.5, 0.8333, 0.3803], ["C", 0.5, 0.3333, 0.3803], ["C", 0.6667, 0.6667, 0.3803], ["C", 0.8333, 0.0, 0.3803], ["C", 0.6667, 0.1667, 0.3803], ["C", 0.8333, 0.5, 0.3803], ["C", 0.0, 0.8333, 0.3803], ["C", 0.0, 0.3333, 0.3803], ["H", 0.1667, 0.6667, 0.356], ["H", 0.3333, 0.0, 0.356], ["H", 0.1667, 0.1667, 0.356], ["H", 0.3333, 0.5, 0.356], ["H", 0.5, 0.8333, 0.356], ["H", 0.5, 0.3333, 0.356], ["H", 0.6667, 0.6667, 0.356], ["H", 0.8333, 0.0, 0.356], ["H", 0.6667, 0.1667, 0.356], ["H", 0.8333, 0.5, 0.356], ["H", 0.0, 0.8333, 0.356], ["H", 0.0, 0.3333, 0.356], ["Si", 0.9962, 0.4954, 0.9972], ["Si", 0.1656, 0.8364, 0.9986], ["Si", 0.0027, 0.0058, 0.0003], ["Si", 0.1709, 0.3367, 0.9989], ["Si", 0.334, 0.667, 0.0014], ["Si", 0.3376, 0.1699, 0.999], ["Si", 0.5026, 0.5069, 0.0008], ["Si", 0.6728, 0.8377, 0.0015], ["Si", 0.5038, 0.9993, 0.0005], ["Si", 0.6685, 0.3357, 0.9995], ["Si", 0.8333, 0.6628, 0.9997], ["Si", 0.8335, 0.1677, 0.0003], ["C", 0.1641, 0.6665, 0.0124], ["C", 0.3354, 0.0008, 0.0133], ["C", 0.1718, 0.1703, 0.0139], ["C", 0.334, 0.5019, 0.0151], ["C", 0.5021, 0.8331, 0.0149], ["C", 0.502, 0.3366, 0.0139], ["C", 0.6712, 0.6701, 0.0146], ["C", 0.8362, 0.0044, 0.0154], ["C", 0.6671, 0.168, 0.0143], ["C", 0.835, 0.4992, 0.0143], ["C", 0.9993, 0.834, 0.0137], ["C", 0.0015, 0.334, 0.0134], ["Si", 0.1652, 0.6662, 0.0565], ["Si", 0.3334, 0.0002, 0.0568], ["Si", 0.1678, 0.1676, 0.0569], ["Si", 0.3331, 0.4999, 0.0576], ["Si", 0.5003, 0.8332, 0.0577], ["Si", 0.5002, 0.3337, 0.057], ["Si", 0.6678, 0.6673, 0.0574], ["Si", 0.8341, 0.001, 0.0577], ["Si", 0.6668, 0.1672, 0.0573], ["Si", 0.8339, 0.4998, 0.0571], ["Si", 0.9998, 0.8332, 0.0569], ["Si", 0.0003, 0.3336, 0.0567], ["C", 0.1667, 0.5, 0.0715], ["C", 0.3333, 0.8333, 0.0715], ["C", 0.1667, 1.0, 0.0715], ["C", 0.3333, 0.3333, 0.0715], ["C", 0.5, 0.6667, 0.0715], ["C", 0.5, 0.1667, 0.0715], ["C", 0.6667, 0.5, 0.0715], ["C", 0.8333, 0.8333, 0.0715], ["C", 0.6667, 1.0, 0.0715], ["C", 0.8333, 0.3333, 0.0715], ["C", 0.0, 0.6667, 0.0715], ["C", 0.0, 0.1667, 0.0715], ["Si", 0.1667, 0.5, 0.1147], ["Si", 0.3333, 0.8333, 0.1147], ["Si", 0.1667, 1.0, 0.1147], ["Si", 0.3333, 0.3333, 0.1147], ["Si", 0.5, 0.6667, 0.1147], ["Si", 0.5, 0.1667, 0.1147], ["Si", 0.6667, 0.5, 0.1147], ["Si", 0.8333, 0.8333, 0.1147], ["Si", 0.6667, 1.0, 0.1147], ["Si", 0.8333, 0.3333, 0.1147], ["Si", 0.0, 0.6667, 0.1147], ["Si", 0.0, 0.1667, 0.1147], ["C", 0.1667, 0.6667, 0.129], ["C", 0.3333, 0.0, 0.129], ["C", 0.1667, 0.1667, 0.129], ["C", 0.3333, 0.5, 0.129], ["C", 0.5, 0.8333, 0.129], ["C", 0.5, 0.3333, 0.129], ["C", 0.6667, 0.6667, 0.129], ["C", 0.8333, 0.0, 0.129], ["C", 0.6667, 0.1667, 0.129], ["C", 0.8333, 0.5, 0.129], ["C", 0.0, 0.8333, 0.129], ["C", 0.0, 0.3333, 0.129], ["Si", 0.1667, 0.6667, 0.172], ["Si", 0.3333, 0.0, 0.172], ["Si", 0.1667, 0.1667, 0.172], ["Si", 0.3333, 0.5, 0.172], ["Si", 0.5, 0.8333, 0.172], ["Si", 0.5, 0.3333, 0.172], ["Si", 0.6667, 0.6667, 0.172], ["Si", 0.8333, 0.0, 0.172], ["Si", 0.6667, 0.1667, 0.172], ["Si", 0.8333, 0.5, 0.172], ["Si", 0.0, 0.8333, 0.172], ["Si", 0.0, 0.3333, 0.172], ["C", 1.0, 0.5, 0.1862], ["C", 0.1667, 0.8333, 0.1862], ["C", 0.0, 0.0, 0.1862], ["C", 0.1667, 0.3333, 0.1862], ["C", 0.3333, 0.6667, 0.1862], ["C", 0.3333, 0.1667, 0.1862], ["C", 0.5, 0.5, 0.1862], ["C", 0.6667, 0.8333, 0.1862], ["C", 0.5, 1.0, 0.1862], ["C", 0.6667, 0.3333, 0.1862], ["C", 0.8333, 0.6667, 0.1862], ["C", 0.8333, 0.1667, 0.1862], ["Si", 1.0, 0.5, 0.2293], ["Si", 0.1667, 0.8333, 0.2293], ["Si", 0.0, 0.0, 0.2293], ["Si", 0.1667, 0.3333, 0.2293], ["Si", 0.3333, 0.6667, 0.2293], ["Si", 0.3333, 0.1667, 0.2293], ["Si", 0.5, 0.5, 0.2293], ["Si", 0.6667, 0.8333, 0.2293], ["Si", 0.5, 1.0, 0.2293], ["Si", 0.6667, 0.3333, 0.2293], ["Si", 0.8333, 0.6667, 0.2293], ["Si", 0.8333, 0.1667, 0.2293], ["C", 0.1667, 0.6667, 0.2437], ["C", 0.3333, 0.0, 0.2437], ["C", 0.1667, 0.1667, 0.2437], ["C", 0.3333, 0.5, 0.2437], ["C", 0.5, 0.8333, 0.2437], ["C", 0.5, 0.3333, 0.2437], ["C", 0.6667, 0.6667, 0.2437], ["C", 0.8333, 0.0, 0.2437], ["C", 0.6667, 0.1667, 0.2437], ["C", 0.8333, 0.5, 0.2437], ["C", 0.0, 0.8333, 0.2437], ["C", 0.0, 0.3333, 0.2437], ["H", 0.1667, 0.6667, 0.2681], ["H", 0.3333, 0.0, 0.2681], ["H", 0.1667, 0.1667, 0.2681], ["H", 0.3333, 0.5, 0.2681], ["H", 0.5, 0.8333, 0.2681], ["H", 0.5, 0.3333, 0.2681], ["H", 0.6667, 0.6667, 0.2681], ["H", 0.8333, 0.0, 0.2681], ["H", 0.6667, 0.1667, 0.2681], ["H", 0.8333, 0.5, 0.2681], ["H", 0.0, 0.8333, 0.2681], ["H", 0.0, 0.3333, 0.2681], ["O", 0.0706, 0.0988, 0.7912], ["O", 0.1488, 0.9473, 0.8994], ["Ta", 0.1281, 0.9548, 0.8041], ["Ta", 0.4445, 0.7283, 0.8191], ["O", 0.0633, 0.0396, 0.8459], ["Ta", 0.2683, 0.4776, 0.8656], ["O", 0.1773, 0.346, 0.9621], ["O", 0.559, 0.8078, 0.9138], ["O", 0.3149, 0.8948, 0.7212], ["O", 0.0913, 0.8061, 0.8342], ["O", 0.8997, 0.29, 0.8124], ["O", 0.9644, 0.0402, 0.7167], ["O", 0.9286, 0.5299, 0.8479], ["O", 0.6524, 0.336, 0.6627], ["Y", 0.1623, 0.9798, 0.6948], ["O", 0.9752, 0.4743, 0.9598], ["O", 0.5136, 0.0228, 0.662], ["O", 0.631, 0.0369, 0.7151], ["O", 0.8209, 0.6676, 0.661], ["O", 0.503, 0.3689, 0.7729], ["Y", 0.5027, 0.357, 0.8254], ["Ta", 0.8133, 0.4713, 0.9291], ["O", 0.2361, 0.6092, 0.8401], ["Ta", 0.2325, 0.7464, 0.7488], ["Ta", 0.3677, 0.672, 0.9226], ["O", 0.6468, 0.2721, 0.8445], ["O", 0.1865, 0.2264, 0.9062], ["O", 0.6468, 0.4393, 0.9098], ["Ta", 0.5564, 0.0831, 0.8647], ["O", 0.2262, 0.1235, 0.7428], ["Y", 0.4378, 0.3719, 0.9311], ["O", 0.3518, 0.1736, 0.9612], ["O", 0.6503, 0.8328, 0.6619], ["O", 0.6758, 0.3449, 0.9623], ["O", 0.5009, 0.4997, 0.6582], ["Y", 0.1689, 0.4713, 0.6952], ["Y", 0.4949, 0.57, 0.746], ["O", 0.3728, 0.7931, 0.7816], ["O", 0.5781, 0.0675, 0.9073], ["O", 0.3103, 0.325, 0.8517], ["Y", 0.4739, 0.8267, 0.6915], ["O", 0.1776, 0.5354, 0.8997], ["Ta", 0.2063, 0.1209, 0.8756], ["Ta", 0.8748, 0.3297, 0.8529], ["O", 0.9753, 0.788, 0.7131], ["O", 0.4447, 0.9084, 0.8457], ["Y", 0.8866, 0.5709, 0.6977], ["O", 0.6432, 0.5218, 0.7123], ["Ta", 0.0504, 0.1495, 0.7495], ["O", 0.7485, 0.1093, 0.857], ["O", 0.8522, 0.0504, 0.9125], ["O", 0.3982, 0.1374, 0.8762], ["Y", 0.015, 0.2875, 0.9271], ["Y", 0.3541, 0.0021, 0.9318], ["Ta", 0.6872, 0.9913, 0.9345], ["O", 0.6875, 0.8596, 0.9645], ["Y", 0.8082, 0.8294, 0.6948], ["O", 0.801, 0.3349, 0.7169], ["Ta", 0.4835, 0.3732, 0.6895], ["O", 0.6396, 0.882, 0.8092], ["O", 0.8344, 0.648, 0.9621], ["O", 0.3364, 0.6692, 0.9637], ["O", 0.3536, 0.4004, 0.7127], ["O", 0.3096, 0.803, 0.9082], ["O", 0.177, 0.8407, 0.6617], ["O", 0.1597, 0.3304, 0.6614], ["O", 0.8568, 0.3516, 0.9018], ["O", 0.0496, 0.3281, 0.8632], ["Ta", 0.8801, 0.6427, 0.8168], ["O", 0.5144, 0.9924, 0.963], ["O", 0.1503, 0.8459, 0.7735], ["O", 0.6935, 0.565, 0.8294], ["O", 0.9064, 0.8282, 0.8025], ["O", 0.8129, 0.1813, 0.6624], ["O", 0.0047, 0.5039, 0.6642], ["O", 0.387, 0.5146, 0.9039], ["O", 0.0876, 0.3373, 0.742], ["O", 0.8709, 0.5316, 0.7846], ["O", 0.1639, 0.8524, 0.9612], ["O", 0.3342, 0.6535, 0.7279], ["Y", 0.9718, 0.8437, 0.9348], ["Y", 0.9009, 0.36, 0.7629], ["O", 0.6273, 0.7915, 0.7299], ["O", 0.4957, 0.2166, 0.7153], ["O", 0.5592, 0.128, 0.7698], ["Y", 0.6179, 0.9557, 0.7617], ["Ta", 0.6774, 0.1892, 0.6889], ["Ta", 0.4279, 0.1838, 0.7578], ["O", 0.8553, 0.1073, 0.7679], ["O", 0.4409, 0.5886, 0.7933], ["O", 0.3288, 0.115, 0.8028], ["O", 0.8223, 0.1598, 0.9625], ["Y", 0.127, 0.707, 0.8756], ["O", 0.9498, 0.6489, 0.9088], ["O", 0.0012, 0.0127, 0.9638], ["O", 0.5041, 0.5247, 0.9644], ["Y", 0.871, 0.0491, 0.8187], ["O", 0.3225, 0.6514, 0.6621], ["O", 0.4659, 0.6261, 0.8526], ["O", 0.3438, 0.1903, 0.6632], ["O", 0.9972, 0.9827, 0.662], ["O", 0.0593, 0.5772, 0.7355]]}, "structure_after_r2scan": {"lattice_angstrom": [[9.228, 5.328, 0.0], [-9.228, 5.328, 0.0], [0.0, 0.0, 43.916]], "sites_fractional": [["Si", 0.0005, 0.4992, 0.6258], ["Si", 0.1665, 0.8315, 0.6247], ["Si", 0.9989, 0.9946, 0.625], ["Si", 0.1635, 0.3285, 0.6245], ["Si", 0.3277, 0.6602, 0.6242], ["Si", 0.3324, 0.1681, 0.6246], ["Si", 0.4989, 0.5005, 0.6213], ["Si", 0.6623, 0.832, 0.6242], ["Si", 0.4984, 0.002, 0.624], ["Si", 0.6642, 0.3339, 0.6234], ["Si", 0.8313, 0.6662, 0.6239], ["Si", 0.8313, 0.1677, 0.624], ["C", 0.1645, 0.6642, 0.6101], ["C", 0.3327, 0.0014, 0.6104], ["C", 0.1645, 0.1632, 0.6103], ["C", 0.3303, 0.4969, 0.6092], ["C", 0.4955, 0.8321, 0.6106], ["C", 0.4989, 0.3326, 0.6091], ["C", 0.6658, 0.6682, 0.6092], ["C", 0.832, 0.9998, 0.6112], ["C", 0.6651, 0.1674, 0.6097], ["C", 0.8328, 0.4987, 0.6108], ["C", 0.9991, 0.8304, 0.6095], ["C", 0.9982, 0.3325, 0.6104], ["Si", 0.1659, 0.6659, 0.5671], ["Si", 0.333, 0.0003, 0.5671], ["Si", 0.1662, 0.1656, 0.5671], ["Si", 0.3323, 0.4993, 0.5665], ["Si", 0.4987, 0.8329, 0.5671], ["Si", 0.4996, 0.3325, 0.5663], ["Si", 0.6669, 0.6674, 0.5665], ["Si", 0.8334, 0.0001, 0.5673], ["Si", 0.6664, 0.1669, 0.5666], ["Si", 0.8337, 0.4998, 0.5671], ["Si", 1.0, 0.8327, 0.5669], ["Si", 0.9996, 0.3333, 0.5671], ["C", 0.1667, 0.5, 0.5525], ["C", 0.3333, 0.8333, 0.5525], ["C", 0.1667, 1.0, 0.5525], ["C", 0.3333, 0.3333, 0.5525], ["C", 0.5, 0.6667, 0.5525], ["C", 0.5, 0.1667, 0.5525], ["C", 0.6667, 0.5, 0.5525], ["C", 0.8333, 0.8333, 0.5525], ["C", 0.6667, 1.0, 0.5525], ["C", 0.8333, 0.3333, 0.5525], ["C", 0.0, 0.6667, 0.5525], ["C", 0.0, 0.1667, 0.5525], ["Si", 0.1667, 0.5, 0.5094], ["Si", 0.3333, 0.8333, 0.5094], ["Si", 0.1667, 1.0, 0.5094], ["Si", 0.3333, 0.3333, 0.5094], ["Si", 0.5, 0.6667, 0.5094], ["Si", 0.5, 0.1667, 0.5094], ["Si", 0.6667, 0.5, 0.5094], ["Si", 0.8333, 0.8333, 0.5094], ["Si", 0.6667, 1.0, 0.5094], ["Si", 0.8333, 0.3333, 0.5094], ["Si", 0.0, 0.6667, 0.5094], ["Si", 0.0, 0.1667, 0.5094], ["C", 0.1667, 0.6667, 0.495], ["C", 0.3333, 0.0, 0.495], ["C", 0.1667, 0.1667, 0.495], ["C", 0.3333, 0.5, 0.495], ["C", 0.5, 0.8333, 0.495], ["C", 0.5, 0.3333, 0.495], ["C", 0.6667, 0.6667, 0.495], ["C", 0.8333, 0.0, 0.495], ["C", 0.6667, 0.1667, 0.495], ["C", 0.8333, 0.5, 0.495], ["C", 0.0, 0.8333, 0.495], ["C", 0.0, 0.3333, 0.495], ["Si", 0.1667, 0.6667, 0.452], ["Si", 0.3333, 0.0, 0.452], ["Si", 0.1667, 0.1667, 0.452], ["Si", 0.3333, 0.5, 0.452], ["Si", 0.5, 0.8333, 0.452], ["Si", 0.5, 0.3333, 0.452], ["Si", 0.6667, 0.6667, 0.452], ["Si", 0.8333, 0.0, 0.452], ["Si", 0.6667, 0.1667, 0.452], ["Si", 0.8333, 0.5, 0.452], ["Si", 0.0, 0.8333, 0.452], ["Si", 0.0, 0.3333, 0.452], ["C", 1.0, 0.5, 0.4378], ["C", 0.1667, 0.8333, 0.4378], ["C", 0.0, 0.0, 0.4378], ["C", 0.1667, 0.3333, 0.4378], ["C", 0.3333, 0.6667, 0.4378], ["C", 0.3333, 0.1667, 0.4378], ["C", 0.5, 0.5, 0.4378], ["C", 0.6667, 0.8333, 0.4378], ["C", 0.5, 1.0, 0.4378], ["C", 0.6667, 0.3333, 0.4378], ["C", 0.8333, 0.6667, 0.4378], ["C", 0.8333, 0.1667, 0.4378], ["Si", 1.0, 0.5, 0.3947], ["Si", 0.1667, 0.8333, 0.3947], ["Si", 0.0, 0.0, 0.3947], ["Si", 0.1667, 0.3333, 0.3947], ["Si", 0.3333, 0.6667, 0.3947], ["Si", 0.3333, 0.1667, 0.3947], ["Si", 0.5, 0.5, 0.3947], ["Si", 0.6667, 0.8333, 0.3947], ["Si", 0.5, 1.0, 0.3947], ["Si", 0.6667, 0.3333, 0.3947], ["Si", 0.8333, 0.6667, 0.3947], ["Si", 0.8333, 0.1667, 0.3947], ["C", 0.1667, 0.6667, 0.3803], ["C", 0.3333, 0.0, 0.3803], ["C", 0.1667, 0.1667, 0.3803], ["C", 0.3333, 0.5, 0.3803], ["C", 0.5, 0.8333, 0.3803], ["C", 0.5, 0.3333, 0.3803], ["C", 0.6667, 0.6667, 0.3803], ["C", 0.8333, 0.0, 0.3803], ["C", 0.6667, 0.1667, 0.3803], ["C", 0.8333, 0.5, 0.3803], ["C", 0.0, 0.8333, 0.3803], ["C", 0.0, 0.3333, 0.3803], ["H", 0.1667, 0.6667, 0.356], ["H", 0.3333, 0.0, 0.356], ["H", 0.1667, 0.1667, 0.356], ["H", 0.3333, 0.5, 0.356], ["H", 0.5, 0.8333, 0.356], ["H", 0.5, 0.3333, 0.356], ["H", 0.6667, 0.6667, 0.356], ["H", 0.8333, 0.0, 0.356], ["H", 0.6667, 0.1667, 0.356], ["H", 0.8333, 0.5, 0.356], ["H", 0.0, 0.8333, 0.356], ["H", 0.0, 0.3333, 0.356], ["Si", 0.9957, 0.4944, 0.998], ["Si", 0.1648, 0.8335, 0.9993], ["Si", 0.0027, 0.004, 0.9999], ["Si", 0.1701, 0.3353, 0.999], ["Si", 0.3337, 0.6662, 0.0019], ["Si", 0.337, 0.1673, 0.9987], ["Si", 0.5009, 0.5067, 0.0004], ["Si", 0.6723, 0.8356, 0.0021], ["Si", 0.5054, 0.9983, 0.001], ["Si", 0.6679, 0.336, 0.9991], ["Si", 0.8333, 0.6622, 0.9993], ["Si", 0.8337, 0.1663, 0.0001], ["C", 0.1638, 0.665, 0.0128], ["C", 0.3358, 0.999, 0.0131], ["C", 0.1714, 0.1687, 0.0135], ["C", 0.3332, 0.5008, 0.015], ["C", 0.5022, 0.832, 0.0152], ["C", 0.501, 0.3361, 0.0132], ["C", 0.6704, 0.668, 0.0144], ["C", 0.8365, 0.0032, 0.0152], ["C", 0.6681, 0.1687, 0.0138], ["C", 0.8342, 0.4986, 0.0142], ["C", 0.9991, 0.833, 0.0136], ["C", 0.001, 0.3325, 0.0133], ["Si", 0.1651, 0.6658, 0.0567], ["Si", 0.3336, 0.9999, 0.0569], ["Si", 0.1678, 0.1672, 0.0568], ["Si", 0.333, 0.4996, 0.0575], ["Si", 0.5003, 0.833, 0.0579], ["Si", 0.4999, 0.3336, 0.0567], ["Si", 0.6677, 0.6667, 0.0574], ["Si", 0.8343, 0.001, 0.0576], ["Si", 0.6671, 0.1674, 0.0571], ["Si", 0.8335, 0.4996, 0.0571], ["Si", 0.9994, 0.8329, 0.0569], ["Si", 0.0, 0.333, 0.0568], ["C", 0.1667, 0.5, 0.0715], ["C", 0.3333, 0.8333, 0.0715], ["C", 0.1667, 1.0, 0.0715], ["C", 0.3333, 0.3333, 0.0715], ["C", 0.5, 0.6667, 0.0715], ["C", 0.5, 0.1667, 0.0715], ["C", 0.6667, 0.5, 0.0715], ["C", 0.8333, 0.8333, 0.0715], ["C", 0.6667, 1.0, 0.0715], ["C", 0.8333, 0.3333, 0.0715], ["C", 0.0, 0.6667, 0.0715], ["C", 0.0, 0.1667, 0.0715], ["Si", 0.1667, 0.5, 0.1147], ["Si", 0.3333, 0.8333, 0.1147], ["Si", 0.1667, 1.0, 0.1147], ["Si", 0.3333, 0.3333, 0.1147], ["Si", 0.5, 0.6667, 0.1147], ["Si", 0.5, 0.1667, 0.1147], ["Si", 0.6667, 0.5, 0.1147], ["Si", 0.8333, 0.8333, 0.1147], ["Si", 0.6667, 1.0, 0.1147], ["Si", 0.8333, 0.3333, 0.1147], ["Si", 0.0, 0.6667, 0.1147], ["Si", 0.0, 0.1667, 0.1147], ["C", 0.1667, 0.6667, 0.129], ["C", 0.3333, 0.0, 0.129], ["C", 0.1667, 0.1667, 0.129], ["C", 0.3333, 0.5, 0.129], ["C", 0.5, 0.8333, 0.129], ["C", 0.5, 0.3333, 0.129], ["C", 0.6667, 0.6667, 0.129], ["C", 0.8333, 0.0, 0.129], ["C", 0.6667, 0.1667, 0.129], ["C", 0.8333, 0.5, 0.129], ["C", 0.0, 0.8333, 0.129], ["C", 0.0, 0.3333, 0.129], ["Si", 0.1667, 0.6667, 0.172], ["Si", 0.3333, 0.0, 0.172], ["Si", 0.1667, 0.1667, 0.172], ["Si", 0.3333, 0.5, 0.172], ["Si", 0.5, 0.8333, 0.172], ["Si", 0.5, 0.3333, 0.172], ["Si", 0.6667, 0.6667, 0.172], ["Si", 0.8333, 0.0, 0.172], ["Si", 0.6667, 0.1667, 0.172], ["Si", 0.8333, 0.5, 0.172], ["Si", 0.0, 0.8333, 0.172], ["Si", 0.0, 0.3333, 0.172], ["C", 1.0, 0.5, 0.1862], ["C", 0.1667, 0.8333, 0.1862], ["C", 0.0, 0.0, 0.1862], ["C", 0.1667, 0.3333, 0.1862], ["C", 0.3333, 0.6667, 0.1862], ["C", 0.3333, 0.1667, 0.1862], ["C", 0.5, 0.5, 0.1862], ["C", 0.6667, 0.8333, 0.1862], ["C", 0.5, 1.0, 0.1862], ["C", 0.6667, 0.3333, 0.1862], ["C", 0.8333, 0.6667, 0.1862], ["C", 0.8333, 0.1667, 0.1862], ["Si", 1.0, 0.5, 0.2293], ["Si", 0.1667, 0.8333, 0.2293], ["Si", 0.0, 0.0, 0.2293], ["Si", 0.1667, 0.3333, 0.2293], ["Si", 0.3333, 0.6667, 0.2293], ["Si", 0.3333, 0.1667, 0.2293], ["Si", 0.5, 0.5, 0.2293], ["Si", 0.6667, 0.8333, 0.2293], ["Si", 0.5, 1.0, 0.2293], ["Si", 0.6667, 0.3333, 0.2293], ["Si", 0.8333, 0.6667, 0.2293], ["Si", 0.8333, 0.1667, 0.2293], ["C", 0.1667, 0.6667, 0.2437], ["C", 0.3333, 0.0, 0.2437], ["C", 0.1667, 0.1667, 0.2437], ["C", 0.3333, 0.5, 0.2437], ["C", 0.5, 0.8333, 0.2437], ["C", 0.5, 0.3333, 0.2437], ["C", 0.6667, 0.6667, 0.2437], ["C", 0.8333, 0.0, 0.2437], ["C", 0.6667, 0.1667, 0.2437], ["C", 0.8333, 0.5, 0.2437], ["C", 0.0, 0.8333, 0.2437], ["C", 0.0, 0.3333, 0.2437], ["H", 0.1667, 0.6667, 0.2681], ["H", 0.3333, 0.0, 0.2681], ["H", 0.1667, 0.1667, 0.2681], ["H", 0.3333, 0.5, 0.2681], ["H", 0.5, 0.8333, 0.2681], ["H", 0.5, 0.3333, 0.2681], ["H", 0.6667, 0.6667, 0.2681], ["H", 0.8333, 0.0, 0.2681], ["H", 0.6667, 0.1667, 0.2681], ["H", 0.8333, 0.5, 0.2681], ["H", 0.0, 0.8333, 0.2681], ["H", 0.0, 0.3333, 0.2681], ["O", 0.0686, 0.0747, 0.7903], ["O", 0.164, 0.9416, 0.8994], ["Ta", 0.1263, 0.9324, 0.804], ["Ta", 0.4475, 0.7116, 0.8188], ["O", 0.0669, 0.0239, 0.8458], ["Ta", 0.2773, 0.4626, 0.8663], ["O", 0.1757, 0.3439, 0.9621], ["O", 0.5617, 0.7964, 0.9142], ["O", 0.318, 0.8859, 0.7221], ["O", 0.0949, 0.7877, 0.8344], ["O", 0.9107, 0.2768, 0.8127], ["O", 0.966, 0.0283, 0.7168], ["O", 0.9349, 0.513, 0.8483], ["O", 0.653, 0.3291, 0.6625], ["Y", 0.1612, 0.9714, 0.6943], ["O", 0.9719, 0.4726, 0.9606], ["O", 0.5135, 0.0163, 0.662], ["O", 0.6349, 0.0264, 0.7146], ["O", 0.8214, 0.661, 0.6609], ["O", 0.5045, 0.3509, 0.7729], ["Y", 0.5056, 0.3264, 0.8262], ["Ta", 0.8253, 0.4666, 0.9289], ["O", 0.2411, 0.5912, 0.8402], ["Ta", 0.2345, 0.7322, 0.7484], ["Ta", 0.3733, 0.6554, 0.924], ["O", 0.6608, 0.2568, 0.8444], ["O", 0.1956, 0.2166, 0.905], ["O", 0.6621, 0.4375, 0.9077], ["Ta", 0.5613, 0.0656, 0.8643], ["O", 0.2299, 0.1133, 0.742], ["Y", 0.4629, 0.3686, 0.9325], ["O", 0.353, 0.1655, 0.9608], ["O", 0.6517, 0.8279, 0.6616], ["O", 0.671, 0.347, 0.9614], ["O", 0.5011, 0.4932, 0.6585], ["Y", 0.1669, 0.4642, 0.6946], ["Y", 0.4987, 0.5569, 0.7452], ["O", 0.3705, 0.7781, 0.7818], ["O", 0.5772, 0.0558, 0.907], ["O", 0.3126, 0.3099, 0.8501], ["Y", 0.4753, 0.818, 0.691], ["O", 0.1869, 0.5222, 0.9], ["Ta", 0.2138, 0.1098, 0.8744], ["Ta", 0.8817, 0.3123, 0.8532], ["O", 0.9757, 0.7781, 0.7128], ["O", 0.451, 0.891, 0.8453], ["Y", 0.8861, 0.561, 0.6974], ["O", 0.6451, 0.5096, 0.712], ["Ta", 0.054, 0.1368, 0.7494], ["O", 0.7544, 0.0918, 0.8571], ["O", 0.8506, 0.0349, 0.9127], ["O", 0.4054, 0.128, 0.8691], ["Y", 0.0198, 0.268, 0.9266], ["Y", 0.3515, 0.9832, 0.9338], ["Ta", 0.6868, 0.982, 0.9351], ["O", 0.687, 0.8532, 0.965], ["Y", 0.8089, 0.8206, 0.694], ["O", 0.805, 0.325, 0.7166], ["Ta", 0.4844, 0.3626, 0.6888], ["O", 0.6426, 0.8656, 0.8084], ["O", 0.8361, 0.6495, 0.9616], ["O", 0.3353, 0.6704, 0.9644], ["O", 0.3553, 0.3887, 0.7124], ["O", 0.3149, 0.7868, 0.9091], ["O", 0.1778, 0.8361, 0.6612], ["O", 0.1598, 0.3252, 0.661], ["O", 0.8653, 0.3424, 0.9026], ["O", 0.0551, 0.3119, 0.8644], ["Ta", 0.8809, 0.6206, 0.8176], ["O", 0.5203, 0.9901, 0.9634], ["O", 0.1418, 0.8232, 0.7729], ["O", 0.6929, 0.5385, 0.8292], ["O", 0.9053, 0.8059, 0.8036], ["O", 0.8129, 0.1762, 0.662], ["O", 0.0047, 0.4986, 0.6637], ["O", 0.398, 0.5018, 0.904], ["O", 0.0914, 0.3251, 0.7422], ["O", 0.8752, 0.5146, 0.7849], ["O", 0.1619, 0.8442, 0.9616], ["O", 0.337, 0.6433, 0.7271], ["Y", 0.976, 0.8399, 0.9342], ["Y", 0.9035, 0.3437, 0.7625], ["O", 0.6281, 0.7794, 0.7291], ["O", 0.4991, 0.2049, 0.7144], ["O", 0.5675, 0.1179, 0.7692], ["Y", 0.6212, 0.9417, 0.7612], ["Ta", 0.6768, 0.1798, 0.6889], ["Ta", 0.4307, 0.1679, 0.7574], ["O", 0.8581, 0.0936, 0.7678], ["O", 0.4397, 0.5759, 0.7916], ["O", 0.3281, 0.0918, 0.8006], ["O", 0.8236, 0.1551, 0.9618], ["Y", 0.1357, 0.6917, 0.876], ["O", 0.9598, 0.6436, 0.9087], ["O", 0.0039, 0.0093, 0.9631], ["O", 0.5002, 0.526, 0.9636], ["Y", 0.873, 0.0309, 0.8185], ["O", 0.3214, 0.6462, 0.6617], ["O", 0.4714, 0.6088, 0.8516], ["O", 0.3439, 0.1838, 0.6627], ["O", 0.9975, 0.977, 0.6618], ["O", 0.0612, 0.5639, 0.7344]]}, "definitions": "The barrier for holes is the channel's valence edge less the insulator's, and that for electrons is the insulator's conduction edge less the channel's. By our own rule, the glass's valence edge passes over one filled level for every 20 anions, which in oxides usually puts it 0.2 to 0.7 eV under the highest, and with nitrogen can put it further. Its conduction edge passes over up to as many empty levels that are spread over fewer than ten atoms.", "run_times": ["r²SCAN and HSE06 on the channel's crystal (8 atoms): 8 s on 16 vCPUs (Intel Xeon).", "melt, quench and vibrations of the glass with PET-MAD, 6 runs (96 atoms): 1,339 to 1,531 s each on 4 vCPUs (AMD EPYC).", "r²SCAN relaxation of the glass in the DFT code, 6 runs (96 atoms): 94 to 526 s each on 16 vCPUs (AMD EPYC, Intel Xeon).", "levels of the glass in the DFT code, once with HSE06 and twice with dielectric-dependent PBE0, 6 runs (96 atoms): 187 to 313 s each on 16 vCPUs (AMD EPYC, Intel Xeon).", "melt and quench of the insulator on the channel with PET-MAD, 10 runs (270 atoms): 645 to 1,367 s each on 16 vCPUs (AMD EPYC, Intel Xeon).", "r²SCAN relaxation of the stack in the DFT code, 10 runs (366 atoms): 173 to 616 s each on 16 vCPUs (AMD EPYC, Intel Xeon)."]}